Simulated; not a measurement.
{"material": "amorphous SiO₂/largely crystalline HfO₂ with an oxide layer of 50% Ca and 50% Po", "family": "dipole layers between amorphous silica and largely crystalline hafnia", "design": {"dopant": "Ca", "codopant": "Po", "share": 50}, "added_cations_1e14_per_cm2": {"Ca": 3.63, "Po": 3.63}, "method": "Learned potentials made this structure. NEP89 quenched the two films, and PET-MAD relaxed them, and then, with every mass set to 25 u, melted the middle of the stack at 5000 K, held it at 3200 K for 4.5 ps, cooled it to 1400 K in 9 ps and then to 100 K, and relaxed it. r²SCAN at 500 eV (PAW, Γ point, dipole correction) then relaxed it for up to 12 steps, towards 0.12 eV/Å. Atoms tagged 0 stayed where the potentials put them, and those tagged 2 moved as one body. The undoped stacks' and crystalline oxides' values were calculated beforehand in the DFT code, with the same PAW files. A threshold shift is the vacuum step of a blank, which is the same stack with a layer of HfO₂, less this stack's.", "check_against_measurements": "This method missed its check: for six elements, differences between mean shifts were 0.32 V off, where 0.25 was allowed and predicting no change gives 0.44. That supports a large change's direction, and not its size. The other quantities are unchecked. No measured shift was compared for Ca. No measured shift was compared for Po.", "limits": "There is no silicon channel, gate metal or fixed charge, and the layer was put at the interface by hand. The potentials have no explicit long-range electrostatics. PET-MAD's energies favour large dipoles more than r²SCAN's do, so it probably exaggerates differences between layers. The slab's free faces can set its gap. The melt's height is fixed by an assumed volume for each oxide, which the added thickness mostly repeats.", "note": "This is one small glass. Its step scatters from glass to glass by 0.6 to 1.2 V, depending on the layer, so only the mean of many is a prediction. A state's shares are as the DFT code divides it among the atoms, and another division would give other shares.", "zero_of_the_shifts": "The blank only adds HfO₂ to HfO₂, which should shift nothing, yet its vacuum step lies 0.26 ± 0.05 V from that of the stack with no layer, for an unknown cause. So the zero of these shifts is unsure by about that much, and those from the blank were mostly more negative than the measured ones.", "threshold_shift_of_all_cells_V": {"mean": -0.968, "standard_error": 0.074, "cells": 127, "mean_from_the_stack_with_no_layer": -0.707}, "r2SCAN": {"vacuum_step_hafnia_less_silica_eV": -1.058, "slab_gap_eV": 2.593, "highest_filled_state_shares": {"O": 0.94, "Si": 0.04, "Hf": 0.0, "Po": 0.0, "Ca": 0.01}, "lowest_empty_state_shares": {"O": 0.47, "Si": 0.01, "Hf": 0.02, "Po": 0.49, "Ca": 0.01}, "threshold_shift_V": -0.564, "largest_force_left_eV_per_angstrom": 0.082, "dopants": {"Ca": {"effective_coordination_number": 4.04, "oxygen_bond_angstrom": 2.287, "share_of_its_oxygens_on_Si": 0.67, "share_of_its_oxygens_on_Hf": 0.27}, "Po": {"effective_coordination_number": 3.13, "oxygen_bond_angstrom": 2.043, "share_of_its_oxygens_on_Si": 0.27, "share_of_its_oxygens_on_Hf": 0.45}}, "Si_O_Si_bridges": 42, "oxygens_on_one_Si": 12, "O_O_bonds": 0}, "structure_from_the_learned_potentials": {"cell_angstrom": [10.5, 10.5, 29.0], "elements": "O Si O Si O O O Si Si Si Si O O O O O O O Si O O O O O O O O Si Si O O O Si Si Si Si O O O O O Si O Si Si O O Si O O O Si Si Si O O Si O O O O O O O O O O Si Si O O Si O O O O Hf O Hf O Hf O O O O O O O Hf O O O O Hf O Hf Hf Hf Hf Hf O O O O O O O O Hf Hf O O O O O O O O Hf Hf O O Hf O Hf O O Hf O Hf O Hf O O Hf O Hf O Hf Hf O Hf O O O Po Po O O O Po O Ca O Po Ca O O O O O Ca Ca O", "tags": "11100011011101111000110011011101001011001111000111100000000100000100000112211211111112122112122122112222121111211122211212222222211211212212112211111111111111111111", "positions_angstrom": [[7.54, 5.068, 12.424], [3.764, 1.777, 13.669], [6.312, 2.195, 10.072], [8.991, 2.382, 6.392], [5.299, 9.043, 7.291], [9.316, 6.219, 5.306], [10.076, 4.116, 11.8], [9.001, 1.207, 11.65], [4.609, 7.704, 7.874], [3.722, 0.936, 16.573], [5.086, 2.471, 11.114], [1.964, 0.182, 10.581], [9.418, 9.768, 7.654], [0.112, 1.483, 11.788], [7.113, 5.274, 9.81], [2.828, 7.038, 11.367], [4.154, 5.414, 9.568], [3.86, 3.095, 8.18], [1.38, 1.75, 6.751], [6.755, 5.609, 5.299], [6.915, 2.374, 16.105], [4.566, 7.89, 9.467], [10.026, 8.776, 5.305], [5.055, 3.831, 6.04], [5.361, 3.996, 11.499], [8.721, 1.376, 10.043], [8.08, 2.36, 7.746], [4.148, 6.748, 10.565], [8.753, 3.97, 12.657], [9.508, 7.974, 13.76], [10.437, 7.407, 7.504], [8.208, 2.395, 12.469], [5.292, 5.45, 5.972], [2.692, 6.386, 6.323], [2.811, 1.054, 9.497], [8.342, 5.941, 8.932], [3.268, 3.244, 14.108], [9.706, 5.495, 9.597], [0.071, 2.704, 6.664], [8.96, 0.892, 5.688], [1.913, 4.168, 9.69], [1.343, 0.418, 12.049], [9.215, 4.256, 14.204], [9.579, 9.529, 13.456], [9.948, 10.167, 6.155], [8.339, 5.241, 7.491], [8.464, 3.611, 5.473], [7.422, 1.574, 9.053], [8.648, 10.253, 12.257], [0.639, 9.735, 12.907], [5.007, 1.712, 12.591], [4.161, 2.634, 6.657], [5.199, 0.071, 7.806], [8.218, 5.172, 5.872], [0.951, 0.298, 6.153], [2.693, 2.35, 5.986], [10.4, 7.28, 5.873], [2.547, 5.174, 7.416], [3.906, 0.121, 8.784], [10.39, 8.519, 9.869], [8.208, 7.57, 8.773], [5.4, 6.366, 7.339], [3.919, 6.022, 5.289], [6.625, 0.3, 8.514], [1.715, 1.569, 8.314], [3.648, 2.084, 10.468], [4.995, 1.237, 6.68], [9.597, 8.398, 8.504], [3.162, 4.442, 8.744], [3.12, 7.67, 7.217], [1.366, 6.71, 5.471], [6.372, 5.234, 11.239], [5.324, 4.458, 17.984], [1.918, 9.794, 23.707], [1.919, 6.296, 23.711], [1.313, 5.521, 13.502], [3.999, 4.54, 19.534], [1.916, 2.794, 23.707], [6.773, 9.729, 18.41], [0.205, 6.353, 20.041], [4.097, 1.096, 19.667], [2.909, 9.947, 19.613], [2.884, 2.707, 19.555], [5.436, 6.256, 19.979], [5.466, 9.863, 20.031], [4.323, 4.546, 21.698], [2.615, 10.288, 16.694], [9.573, 4.552, 21.696], [3.069, 8.045, 23.283], [2.914, 6.276, 19.853], [0.232, 9.81, 20.041], [9.576, 8.044, 21.698], [4.355, 0.964, 15.016], [3.066, 1.045, 23.28], [6.844, 1.047, 21.894], [1.396, 6.342, 18.317], [0.483, 9.794, 22.178], [5.734, 6.296, 22.182], [3.986, 8.033, 19.566], [9.286, 8.036, 19.599], [9.57, 1.051, 21.695], [1.598, 4.546, 21.893], [9.609, 9.798, 23.646], [9.607, 2.799, 23.647], [8.164, 6.28, 19.83], [9.611, 6.296, 23.653], [8.205, 2.818, 19.754], [2.661, 4.717, 17.94], [1.395, 9.684, 18.26], [9.29, 4.557, 19.6], [6.848, 4.548, 21.892], [2.617, 7.98, 18.06], [0.211, 2.814, 19.993], [5.349, 8.065, 18.094], [4.319, 1.046, 21.697], [7.17, 6.296, 23.71], [4.36, 9.797, 23.655], [8.231, 9.786, 19.864], [6.831, 2.868, 18.208], [8.315, 1.047, 23.279], [3.101, 2.367, 16.913], [4.36, 6.294, 23.651], [8.319, 8.045, 23.282], [1.603, 8.046, 21.891], [3.066, 4.544, 23.281], [7.167, 2.798, 23.708], [6.85, 8.045, 21.893], [5.73, 2.797, 22.181], [7.169, 9.795, 23.708], [9.389, 1.067, 19.564], [7.845, 8.019, 18.086], [5.731, 9.795, 22.182], [9.174, 0.01, 14.753], [0.102, 8.118, 18.063], [0.48, 2.796, 22.178], [7.779, 1.008, 18.168], [8.317, 4.547, 23.281], [1.594, 1.045, 21.891], [1.358, 2.984, 18.029], [0.482, 6.297, 22.182], [5.494, 2.696, 19.923], [6.703, 6.287, 18.329], [4.325, 8.052, 21.7], [4.357, 2.796, 23.65], [0.132, 4.624, 18.141], [1.802, 7.168, 14.559], [0.846, 3.57, 14.047], [1.13, 6.367, 16.209], [7.864, 4.578, 17.986], [6.433, 8.098, 14.001], [7.164, 0.746, 14.925], [4.912, 0.767, 17.756], [7.994, 6.494, 14.399], [6.345, 6.41, 16.189], [5.254, 8.016, 15.557], [10.457, 3.418, 9.642], [5.492, 6.546, 11.504], [3.707, 6.499, 14.998], [0.877, 3.345, 15.998], [0.406, 1.066, 18.081], [2.465, 1.006, 13.063], [3.944, 4.388, 16.056], [0.733, 6.626, 10.757], [6.676, 9.82, 16.275]]}, "structure_after_r2SCAN": {"cell_angstrom": [10.5, 10.5, 29.0], "elements": "O Si O Si O O O Si Si Si Si O O O O O O O Si O O O O O O O O Si Si O O O Si Si Si Si O O O O O Si O Si Si O O Si O O O Si Si Si O O Si O O O O O O O O O O Si Si O O Si O O O O Hf O Hf O Hf O O O O O O O Hf O O O O Hf O Hf Hf Hf Hf Hf O O O O O O O O Hf Hf O O O O O O O O Hf Hf O O Hf O Hf O O Hf O Hf O Hf O O Hf O Hf O Hf Hf O Hf O O O Po Po O O O Po O Ca O Po Ca O O O O O Ca Ca O", "tags": "11100011011101111000110011011101001011001111000111100000000100000100000112211211111112122112122122112222121111211122211212222222211211212212112211111111111111111111", "positions_angstrom": [[7.567, 4.886, 12.406], [3.92, 1.644, 13.449], [6.337, 2.291, 9.948], [8.991, 2.382, 6.392], [5.299, 9.043, 7.291], [9.316, 6.219, 5.306], [9.996, 3.858, 11.555], [9.084, 1.066, 11.581], [4.609, 7.704, 7.874], [3.956, 0.753, 16.244], [5.11, 2.464, 10.997], [2.006, 0.094, 10.494], [9.418, 9.768, 7.654], [0.183, 1.341, 11.781], [7.129, 5.263, 9.813], [2.909, 7.068, 11.441], [4.145, 5.412, 9.577], [3.86, 3.095, 8.18], [1.38, 1.75, 6.751], [6.755, 5.609, 5.299], [7.089, 2.221, 15.741], [4.581, 7.872, 9.472], [10.026, 8.776, 5.305], [5.055, 3.831, 6.04], [5.345, 3.968, 11.479], [8.738, 1.306, 10.002], [8.08, 2.36, 7.746], [4.2, 6.732, 10.583], [8.787, 3.779, 12.556], [9.728, 7.788, 13.574], [10.437, 7.407, 7.504], [8.246, 2.186, 12.467], [5.292, 5.45, 5.972], [2.692, 6.386, 6.323], [2.812, 1.052, 9.473], [8.342, 5.941, 8.932], [3.455, 3.126, 13.836], [9.725, 5.522, 9.569], [0.071, 2.704, 6.664], [8.96, 0.892, 5.688], [1.897, 4.198, 9.678], [1.428, 0.287, 11.974], [9.409, 4.094, 14.032], [9.718, 9.348, 13.306], [9.948, 10.167, 6.155], [8.339, 5.241, 7.491], [8.464, 3.611, 5.473], [7.445, 1.559, 9.029], [8.767, 10.075, 12.115], [0.789, 9.566, 12.796], [5.147, 1.547, 12.358], [4.161, 2.634, 6.657], [5.199, 0.071, 7.806], [8.218, 5.172, 5.872], [0.951, 0.298, 6.153], [2.693, 2.35, 5.986], [10.4, 7.28, 5.873], [2.547, 5.174, 7.416], [3.906, 0.121, 8.784], [10.413, 8.512, 9.852], [8.208, 7.57, 8.773], [5.4, 6.366, 7.339], [3.919, 6.022, 5.289], [6.625, 0.3, 8.514], [1.715, 1.569, 8.314], [3.626, 2.112, 10.426], [4.995, 1.237, 6.68], [9.597, 8.398, 8.504], [3.162, 4.442, 8.744], [3.12, 7.67, 7.217], [1.366, 6.71, 5.471], [6.403, 5.176, 11.249], [5.601, 4.285, 17.638], [2.194, 9.637, 23.301], [2.195, 6.139, 23.306], [1.41, 5.397, 13.128], [4.249, 4.387, 19.154], [2.192, 2.636, 23.302], [7.03, 9.564, 18.026], [0.472, 6.205, 19.625], [4.344, 0.951, 19.292], [3.164, 9.802, 19.206], [3.148, 2.565, 19.194], [5.691, 6.108, 19.592], [5.723, 9.696, 19.633], [4.599, 4.389, 21.292], [2.855, 10.099, 16.283], [9.848, 4.395, 21.291], [3.345, 7.888, 22.877], [3.173, 6.122, 19.443], [0.494, 9.634, 19.632], [9.852, 7.887, 21.292], [4.599, 0.805, 14.708], [3.341, 0.887, 22.874], [7.12, 0.89, 21.489], [1.671, 6.183, 17.891], [0.759, 9.637, 21.772], [6.01, 6.139, 21.776], [4.245, 7.889, 19.172], [9.559, 7.87, 19.194], [9.845, 0.894, 21.289], [1.874, 4.389, 21.487], [9.885, 9.641, 23.24], [9.883, 2.642, 23.242], [8.424, 6.122, 19.454], [9.887, 6.139, 23.248], [8.486, 2.659, 19.352], [2.938, 4.554, 17.524], [1.647, 9.512, 17.863], [9.57, 4.409, 19.198], [7.124, 4.39, 21.486], [2.894, 7.826, 17.656], [0.481, 2.663, 19.581], [5.609, 7.897, 17.695], [4.595, 0.888, 21.292], [7.446, 6.138, 23.305], [4.636, 9.64, 23.25], [8.496, 9.621, 19.46], [7.109, 2.717, 17.836], [8.59, 0.889, 22.874], [3.349, 2.186, 16.578], [4.636, 6.136, 23.245], [8.595, 7.888, 22.876], [1.879, 7.888, 21.486], [3.341, 4.386, 22.876], [7.443, 2.641, 23.303], [7.126, 7.887, 21.488], [6.006, 2.64, 21.776], [7.445, 9.638, 23.302], [9.653, 0.898, 19.159], [8.107, 7.843, 17.675], [6.007, 9.638, 21.777], [9.308, -0.154, 14.574], [0.361, 7.954, 17.639], [0.756, 2.639, 21.773], [8.051, 0.843, 17.756], [8.593, 4.389, 22.875], [1.87, 0.888, 21.485], [1.611, 2.82, 17.659], [0.758, 6.14, 21.776], [5.774, 2.512, 19.528], [6.96, 6.118, 17.976], [4.601, 7.894, 21.295], [4.633, 2.638, 23.244], [0.407, 4.477, 17.735], [2.096, 7.005, 14.119], [1.015, 3.457, 13.747], [1.436, 6.213, 15.779], [8.143, 4.432, 17.586], [6.768, 7.886, 13.744], [7.321, 0.58, 14.616], [5.15, 0.575, 17.396], [8.316, 6.301, 14.34], [6.498, 6.163, 15.858], [5.492, 7.812, 15.203], [10.439, 3.445, 9.423], [5.537, 6.5, 11.51], [3.975, 6.322, 14.534], [1.049, 3.075, 15.649], [0.674, 0.896, 17.697], [2.576, 0.879, 12.943], [4.288, 4.253, 15.698], [0.822, 6.605, 10.629], [6.839, 9.643, 15.922]]}, "run_times": ["melt and quench of 2 cells with the learned potential PET-MAD, 64 runs (164 atoms): 1,978 to 8,835 s each on 4 vCPUs (AMD EPYC, Intel Xeon).", "r²SCAN relaxation, 127 runs (164 atoms): 495 to 2,556 s each on 16 vCPUs (AMD EPYC, Intel Xeon).", "HSE06 single point, 4 runs (164 atoms): 1,406 to 2,789 s each on 16 vCPUs (Intel Xeon)."]}